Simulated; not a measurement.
{"formula": "Ca2NiRhSn4", "space_group": "Amm2", "property": "Bader charges", "method": {"name": "r²SCAN, with Bader's analysis of the density", "program": "our DFT code", "known_error": "In our tests on over 100 crystals, our DFT code's and VASP's mean charges of an element differed by 0.01 e in the median, and by about 0.3 e at most, in perchlorates, where our DFT code's match a calculation with all the electrons."}, "notes": ["Sites are numbered by element in the order of the structure's list, and are given only where an element's atoms differ by 0.05 e or more.", "A Bader charge is not an oxidation state: in a salt it's usually smaller, and in an alloy it also counts how the atoms share the space.", "Our own script averages the atoms' charges, and gives any maximum of the density on a bond between two like atoms of a non-metal or metalloid to those atoms.", "Electrons between the atoms, as in an electride, count as an atom's unless the density has a maximum there.", "The values leave out spin–orbit coupling."], "structure": {"cell": {"a": 7.414, "b": 4.296, "c": 11.02}, "sites": [["Ca", "2a", 0, 0, 0], ["Ca", "2b", 0.5, 0, 0.1267], ["Ni", "2a", 0, 0, 0.2733], ["Rh", "2b", 0.5, 0, 0.8525], ["Sn", "4c", 0.1988, 0, 0.7095], ["Sn", "4c", 0.2924, 0, 0.4138]], "relaxed_in": "r²SCAN", "starting_structure": "a calculated one from the Open Quantum Materials Database"}, "values": {"mean_charges_e": {"Ca": 1.36, "Ni": -0.68, "Rh": -1.16, "Sn": -0.22}, "charges_of_unlike_sites_e": {"Sn1": -0.27, "Sn2": -0.18}, "mean_basin_volumes_Å3": {"Ca": 14.2, "Ni": 17.6, "Rh": 23.0, "Sn": 26.6}}, "ground_state": {"method": "r²SCAN", "program": "our DFT code", "energy_above_hull_meV_per_atom": 3, "magnetic_order": "none"}, "run_times": {"this_property": ["Our DFT code, r²SCAN single point with Bader charges (8 atoms, 540 k-points): 54 s on 4 vCPUs (AMD EPYC)."]}}